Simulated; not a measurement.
{"formula": "As2Te3", "space_group": "R-3m", "property": "a calculation that gave no result", "of": {"calculation": "a search for hops corrected by DFT", "settings": {"ion": "Te", "by": "vacancy", "directions": 3}}, "method": {"name": "a search for hops corrected by DFT, for the crystal as relaxed in r²SCAN+rVV10", "program": "UPET 0.3.1, and the DFT code"}, "notes": ["The remaining notes are on the crystal's structure and ground state.", "A real form can lie above another if it is made at high pressure or temperature. DFT can also misrank two forms, as r²SCAN puts rutile above anatase, and hcp Co above bcc."], "caution": "The crystal's structure or ground state is in some doubt; see the notes after the results.", "structure": {"cell": {"a": 4.048, "c": 29.965}, "sites": [["As", "6c", 0, 0, 0.3949], ["Te", "3a", 0, 0, 0], ["Te", "6c", 0, 0, 0.2188]], "relaxed_in": "r²SCAN+rVV10", "starting_structure": "a calculated one from the Materials Project"}, "ground_state": {"method": "r²SCAN+rVV10", "program": "dft", "energy_above_hull_meV_per_atom": 17, "magnetic_order": "none"}, "notes_on_the_results": {"notes": ["No barrier is given for Te by vacancies in all three directions, since DFT didn't settle the saddle in 10 steps from the learned potential's structure. The search ran in the learned potential PET-MAD, in a supercell of 80 atoms that repeats every 13.7 Å, with the crystal's lattice held. The vacancy is made by removing Te²⁻, against a uniform background charge. The crystal's gap is too narrow to tell whether the vacancy keeps that charge, or passes some of it to the bands. As the potential relaxes it in this supercell, without DFT, the vacancy is lowest at Te1. It is 0.06 eV higher at Te2. In r²SCAN+rVV10, Te1 is the lowest, and Te2 is 0.03 eV higher. Energies are counted from the vacancy's lowest form, and the potential's values, in the same supercell, are in brackets. Those values and all of the potential's other figures below come from structures that the potential relaxed and DFT didn't. The vacancy's hops calculated in r²SCAN+rVV10 are one from Te2 to Te2, of 3.90 Å, with its saddle at 0.32 eV (0.72); one from Te1 to Te2, of 4.15 Å, at 1.15 eV (1.54). DFT's steps broke off before they had settled the saddle at 0.32 eV, so that energy is only the last step's, and is no result. The potential's own energies, on structures that it relaxed and DFT didn't, give 1.54 eV in this supercell. Taken as they stand, DFT's give a path in all three directions at 1.15 eV. That figure comes from a run that broke down, so it is no result. In the supercell the potential has 0.72 eV for the saddle that limits its own easiest path, and on the same structures, with no atom moved, a second potential, PET-OMat, has 0.93 eV.", "The remaining notes are on the crystal's structure and ground state.", "The crystal lies 17 meV per atom above another structure of this formula, a measured one (COD 9017478) in space group C2/m, whose strongest bonds, judged by their lengths, form chains.", "In r²SCAN+rVV10, a gap as narrow as this crystal's is often half the real one, or less."]}, "run_times": {"this_calculation": ["The learned potential PET-MAD, relaxations and nudged elastic bands for a vacancy's hops, then single points of the smaller cell in PET-OMat (79 atoms, at least 6 paths, minima and saddles relaxed again with 319 atoms): 5.1 min on 16 vCPUs (AMD EPYC).", "The learned potential PET-MAD, finite-difference Hessian to precondition DFT's steps, 4 runs (79 atoms): 42 to 52 s each on 4 vCPUs (Intel Xeon), summing to 3.1 min.", "r²SCAN+rVV10 single point, 33 runs (79 atoms, 4 k-points, charged cell): 21 to 46 s each on 16 vCPUs (AMD EPYC), summing to 18 min.", "Together these used 6.4 vCPU-hours."]}}